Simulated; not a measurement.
{"formula": "Ta3V3Sb2", "space_group": "R32", "property": "orbital make-up of the electronic states", "method": {"name": "r²SCAN, with Löwdin's projections of the states", "program": "our DFT code", "known_error": "In our tests on 61 crystals, our DFT code and VASP agreed within 0.05 eV on a centre and 1 point on a share nine times in ten, but another choice of orbitals often changes a share by 10 to 60% of itself, and typically moves a centre by 0.1 eV, or by 0.3 for an early metal's d and 0.7 for a metal's p."}, "notes": ["Our DFT code projects the states on free atoms' orbitals, made orthogonal by Löwdin's method, and our own script averages over energy, so counts and shares are approximate.", "A shell's centre is the mean energy of the middle 80% of its filled states, over all its element's atoms, and its marks are the means around their 10% and 90% points. Its count includes its share of the bonds, so a formally empty shell has one too.", "Energies are from the Fermi level, and states are counted down to −17 eV. A shell may have gaps between its marks, so its centre is a mean and needn't be a level. Weight in a distant band can pull a mark far out, and the centre too.", "Densities of states are of both spins, and are converged to about 5%, except beside narrow peaks and in dips. Those at the Fermi level are averaged over about 0.1 eV, so beside a steep edge they take in its tail.", "The rest of the states lies in shells that aren't named, such as most elements' outer s, or in no orbital, as between the atoms. Most metals' empty p shells aren't projected on, so their neighbours' counts and shares take in part of that weight.", "These states are calculated without spin–orbit coupling, which would split Sb 5p and Ta 5d."], "values": {"filled_shells": {"Ta 5d": {"electrons_per_atom": 4.3, "centre_eV": -2.14, "lower_mark_eV": -5.4, "upper_mark_eV": -0.5}, "V 3d": {"electrons_per_atom": 4.0, "centre_eV": -1.45, "lower_mark_eV": -3.9, "upper_mark_eV": -0.3}, "Sb 5s": {"electrons_per_atom": 1.4, "centre_eV": -11.01, "lower_mark_eV": -11.6, "upper_mark_eV": -8.1}, "Sb 5p": {"electrons_per_atom": 3.5, "centre_eV": -4.6, "lower_mark_eV": -6.3, "upper_mark_eV": -2.0}}, "states_at_the_fermi_level_per_eV_per_atom": 0.39, "mean_states_per_eV_per_atom_in_ranges_from_the_fermi_level": {"−1.5 to 0 eV": 1.05, "−0.3 to 0 eV": 0.77, "0 to 0.3 eV": 0.31, "0 to 1.5 eV": 0.6}, "shares_at_the_fermi_level_percent": {"V 3d": 65, "Ta 5d": 29, "Sb 5p": 1, "the rest": 5}, "states_at_the_fermi_level_per_eV_per_atom_of_its_element": {"Ta 5d": 0.3, "V 3d": 0.68, "Sb 5s": 0.002, "Sb 5p": 0.018}}, "structure": {"cell": {"a": 7.242, "c": 8.785}, "sites": [["Ta", "9d", 0.2449, 0, 0], ["V", "9e", 0.7406, 0, 0.5], ["Sb", "6c", 0, 0, 0.2623]], "relaxed_in": "r²SCAN", "starting_structure": "a calculated one from the Open Quantum Materials Database"}, "ground_state": {"method": "r²SCAN", "program": "our DFT code", "energy_above_hull_meV_per_atom": 25, "magnetic_order": "none"}, "notes_on_the_results": {"notes": ["Within 1.5 eV of the Fermi level the density of states, per eV and atom and averaged over about 0.1 eV, is highest (1.46) at −0.55 eV. It stays above half of that from −2.53 to −0.18 eV, which reaches beyond those 1.5 eV. Within 1.5 eV of the Fermi level it is lowest (0.30) at +0.10 eV."]}, "run_times": {"this_property": ["Our DFT code, r²SCAN single point with density of states (8 atoms, 7×7×7 k-mesh, 13×13×13 k-mesh for the density of states): 24 s on 16 vCPUs (AMD EPYC)."]}}